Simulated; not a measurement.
{"material": "amorphous B₀.₉Ga₀.₁O₁.₅ on GaN", "family": "amorphous insulators on GaN and silicon carbide", "design": {"channel": "GaN", "host": "B", "guest": "Ga", "share": 0.1, "nitrogen": 0}, "what": "one cell of amorphous B₀.₉Ga₀.₁O₁.₅", "formula": "Ga5B47O78", "method": "Quenched from the melt with the learned potential PET-MAD, which also gave the vibrations, and relaxed with its cell in r²SCAN (our DFT code). The gap with vibrations is from one snapshot, so its difference from the gap at rest is noisy. A gap is at Γ. It passes over one filled level for every 20 anions, and up to as many empty ones that are spread over fewer than ten atoms. The optical permittivity is from r²SCAN in VASP.", "check_against_measurements": {"summary": "Barriers for holes were compared with 18 photoemission values from three groups, mostly of simple oxides on GaN. A change of insulator within one group's values was 0.63 eV off, against 1.03 eV for predicting no change, but among the metal oxides alone it was hardly better than predicting no change. Barriers for electrons failed the same check (1.6 eV off, no better than no change), and oxynitrides, the interface's own dipole and the other properties are unchecked.", "properties": {"barrier for holes": {"bar": "missed, with an error in a change of 0.63 eV, where 0.5 was allowed and predicting no change gives 1.03", "least_change_taken_as_resolved": "0.65 eV"}}, "failed": {"barrier for electrons": "an error in a change of 1.63 eV, against a bar of 0.50 and 1.60 for predicting no change"}}, "known_limit": "Against 12 measured cases on GaN and SiC, ten of this method's conduction edges were within about 0.8 eV, as often high as low. MgO's was about 3 eV too low, and that of an oxide of Al and Ti 1.5 eV too high. So a change in the barrier for electrons between insulators was no better than predicting none.", "caveats": ["By our own rule, a cell is partly crystallised if its cations' strongest Bragg peak is over half a perfect crystal's. Glassy ones have 0.15 to 0.4 of it, and some lie between.", "The hybrid's gaps of these glasses can miss those of real films by about 2 eV either way. Silica's is 9.9 eV against a measured 8.9 (Afanas'ev and Stesmans, 2000), and MgO's barriers on GaN are 2.3 eV for holes and 0.1 for electrons, against a measured 1.2 and 2.8 (Supardan and colleagues, 2019)."], "quench_ps": 14.7, "partly_crystallised": false, "density_g_cm3": 1.759, "optical_permittivity_zz": 2.011, "gap_ev": {"r2scan": 5.535, "hse06": 6.762, "dielectric_dependent_pbe0": 10.14, "dielectric_dependent_pbe0_with_vibrations": 9.738}, "cations": {"B": {"anions_around": 3.0, "median_bond_angstrom": 1.364}, "Ga": {"anions_around": 4.2, "median_bond_angstrom": 1.807}}, "largest_force_left_ev_angstrom": 0.063, "structure_from_learned_potential": {"lattice_angstrom": [[12.281, 0.0, 0.0], [0.0, 12.281, 0.0], [0.0, 0.0, 12.281]], "sites_fractional": [["Ga", 0.8303, 0.6049, 0.7013], ["O", 0.5082, 0.7935, 0.8889], ["O", 0.3452, 0.816, 0.0714], ["B", 0.9903, 0.4652, 0.6252], ["B", 0.4701, 0.0257, 0.6309], ["B", 0.7668, 0.0559, 0.9686], ["O", 0.9366, 0.4545, 0.032], ["O", 0.0351, 0.1813, 0.184], ["Ga", 0.8211, 0.6771, 0.9291], ["O", 0.6352, 0.7408, 0.3727], ["O", 0.9166, 0.2813, 0.4298], ["B", 0.4684, 0.7492, 0.794], ["O", 0.5545, 0.619, 0.2414], ["O", 0.6762, 0.9118, 0.2096], ["Ga", 0.9751, 0.802, 0.0719], ["O", 0.4855, 0.1215, 0.6898], ["O", 0.1646, 0.2771, 0.5972], ["O", 0.9907, 0.5447, 0.1932], ["B", 0.6931, 0.2016, 0.4939], ["O", 0.6993, 0.5618, 0.355], ["O", 0.6986, 0.6396, 0.6539], ["O", 0.6306, 0.982, 0.4147], ["B", 0.6696, 0.9201, 0.0979], ["O", 0.2853, 0.0807, 0.8628], ["O", 0.5287, 0.2912, 0.8876], ["B", 0.9532, 0.5476, 0.0894], ["O", 0.3976, 0.0217, 0.5492], ["B", 0.1329, 0.8586, 0.8011], ["O", 0.0787, 0.8103, 0.3748], ["O", 0.7894, 0.016, 0.8691], ["B", 0.3127, 0.0353, 0.1672], ["O", 0.9321, 0.5571, 0.6115], ["B", 0.7914, 0.0375, 0.7603], ["B", 0.3601, 0.7094, 0.0384], ["B", 0.23, 0.3073, 0.3703], ["B", 0.7259, 0.4708, 0.8879], ["O", 0.0678, 0.2492, 0.7679], ["B", 0.6297, 0.6442, 0.3241], ["B", 0.5985, 0.323, 0.8072], ["O", 0.5934, 0.2831, 0.7045], ["B", 0.988, 0.3247, 0.7755], ["B", 0.5055, 0.2175, 0.9685], ["B", 0.2805, 0.7322, 0.857], ["O", 0.2088, 0.3854, 0.447], ["B", 0.1525, 0.3731, 0.5416], ["O", 0.3261, 0.2519, 0.3724], ["O", 0.1885, 0.1199, 0.6983], ["O", 0.6775, 0.4002, 0.8194], ["B", 0.8193, 0.3314, 0.4116], ["O", 0.9942, 0.1169, 0.3656], ["O", 0.798, 0.5464, 0.8456], ["O", 0.7351, 0.4913, 0.1807], ["O", 0.1064, 0.3848, 0.9698], ["B", 0.4202, 0.9969, 0.4411], ["O", 0.9019, 0.8214, 0.9402], ["B", 0.636, 0.9256, 0.6879], ["B", 0.3106, 0.1705, 0.9215], ["B", 0.6377, 0.7226, 0.6889], ["B", 0.8863, 0.8971, 0.4819], ["B", 0.6897, 0.2252, 0.0443], ["B", 0.1659, 0.9202, 0.1175], ["B", 0.7203, 0.4263, 0.0929], ["O", 0.0219, 0.866, 0.7907], ["O", 0.7247, 0.3034, 0.4661], ["O", 0.9261, 0.647, 0.0412], ["B", 0.1168, 0.8, 0.2711], ["O", 0.0975, 0.8783, 0.0435], ["O", 0.3575, 0.7503, 0.7799], ["O", 0.7615, 0.1164, 0.4625], ["O", 0.4275, 0.6434, 0.0992], ["O", 0.437, 0.8954, 0.405], ["B", 0.5573, 0.195, 0.6484], ["O", 0.4071, 0.1693, 0.9782], ["O", 0.583, 0.1905, 0.044], ["O", 0.0934, 0.7056, 0.2121], ["O", 0.9417, 0.3462, 0.8761], ["B", 0.99, 0.7474, 0.4028], ["B", 0.7471, 0.485, 0.2919], ["Ga", 0.8264, 0.9424, 0.2367], ["O", 0.6828, 0.7235, 0.9395], ["O", 0.23, 0.0092, 0.0967], ["O", 0.5996, 0.1774, 0.5467], ["O", 0.819, 0.9426, 0.3999], ["B", 0.9559, 0.1785, 0.449], ["O", 0.9072, 0.9553, 0.5719], ["O", 0.5939, 0.8688, 0.0363], ["B", 0.9689, 0.1263, 0.2554], ["O", 0.88, 0.0765, 0.2146], ["B", 0.7301, 0.0156, 0.4292], ["O", 0.7494, 0.9841, 0.053], ["O", 0.4773, 0.7945, 0.2108], ["B", 0.2189, 0.0505, 0.7787], ["O", 0.0888, 0.4579, 0.5742], ["O", 0.7056, 0.4804, 0.9965], ["O", 0.1834, 0.2773, 0.1093], ["B", 0.4873, 0.683, 0.1845], ["O", 0.7194, 0.3157, 0.1003], ["B", 0.6009, 0.7936, 0.9516], ["O", 0.9668, 0.1427, 0.5549], ["O", 0.816, 0.4097, 0.3346], ["B", 0.9178, 0.0607, 0.6094], ["O", 0.7007, 0.0165, 0.699], ["O", 0.3076, 0.6731, 0.9494], ["B", 0.1245, 0.2466, 0.1983], ["O", 0.1726, 0.8823, 0.225], ["O", 0.7653, 0.1655, 0.9887], ["O", 0.4019, 0.9676, 0.1789], ["O", 0.5306, 0.705, 0.7151], ["O", 0.6834, 0.8261, 0.699], ["O", 0.1487, 0.2867, 0.2981], ["O", 0.2428, 0.2585, 0.9265], ["O", 0.1967, 0.9421, 0.7696], ["O", 0.9037, 0.8273, 0.1962], ["B", 0.4073, 0.8618, 0.1506], ["B", 0.9962, 0.3925, 0.9607], ["O", 0.9757, 0.647, 0.3562], ["B", 0.9429, 0.8046, 0.8361], ["B", 0.1765, 0.3042, 0.0028], ["O", 0.175, 0.7627, 0.8407], ["B", 0.1385, 0.2182, 0.687], ["O", 0.9489, 0.3835, 0.6902], ["O", 0.4227, 0.0861, 0.3727], ["O", 0.5301, 0.9349, 0.6579], ["B", 0.0199, 0.6309, 0.2562], ["O", 0.9163, 0.7914, 0.472], ["O", 0.8814, 0.081, 0.7132], ["Ga", 0.567, 0.8668, 0.3396], ["O", 0.891, 0.7172, 0.7894], ["B", 0.3522, 0.1543, 0.3251], ["O", 0.3036, 0.1274, 0.2272]]}, "structure_after_r2scan": {"lattice_angstrom": [[12.668, -0.395, 0.145], [-0.395, 11.926, -0.126], [0.145, -0.126, 13.166]], "sites_fractional": [["Ga", 0.8465, 0.6095, 0.7217], ["O", 0.527, 0.7879, 0.8975], ["O", 0.3779, 0.822, 0.0815], ["B", 0.991, 0.444, 0.6806], ["B", 0.4868, 0.0212, 0.6224], ["B", 0.7635, 0.0765, 0.9329], ["O", 0.9191, 0.4647, 0.025], ["O", 0.0777, 0.1841, 0.202], ["Ga", 0.8339, 0.7004, 0.9283], ["O", 0.6203, 0.7148, 0.3789], ["O", 0.9049, 0.2897, 0.3811], ["B", 0.4925, 0.7348, 0.8099], ["O", 0.5506, 0.6071, 0.237], ["O", 0.713, 0.9285, 0.1697], ["Ga", 0.9926, 0.8149, 0.0662], ["O", 0.5084, 0.1255, 0.6684], ["O", 0.1405, 0.2238, 0.6308], ["O", 0.9535, 0.5554, 0.1839], ["B", 0.6918, 0.2007, 0.458], ["O", 0.6964, 0.5483, 0.3246], ["O", 0.7254, 0.6493, 0.6726], ["O", 0.6083, 0.9663, 0.3764], ["B", 0.6999, 0.945, 0.0704], ["O", 0.291, 0.1347, 0.8703], ["O", 0.5229, 0.3168, 0.8219], ["B", 0.9332, 0.5597, 0.0835], ["O", 0.4054, 0.009, 0.5577], ["B", 0.1742, 0.8533, 0.834], ["O", 0.0732, 0.8215, 0.3556], ["O", 0.8201, 0.0546, 0.8463], ["B", 0.3242, 0.0259, 0.193], ["O", 0.9365, 0.5308, 0.6505], ["B", 0.799, 0.0579, 0.7459], ["B", 0.3834, 0.7124, 0.047], ["B", 0.1951, 0.2564, 0.4057], ["B", 0.7297, 0.4774, 0.8822], ["O", 0.0385, 0.219, 0.788], ["B", 0.6229, 0.6262, 0.3151], ["B", 0.6178, 0.3331, 0.7722], ["O", 0.6356, 0.2839, 0.6795], ["B", 0.9951, 0.3104, 0.8289], ["B", 0.4859, 0.2881, 0.9164], ["B", 0.3097, 0.7205, 0.8732], ["O", 0.1457, 0.3205, 0.4766], ["B", 0.1145, 0.3136, 0.5763], ["O", 0.2447, 0.1625, 0.4311], ["O", 0.159, 0.0848, 0.7481], ["O", 0.6993, 0.404, 0.8066], ["B", 0.8087, 0.3317, 0.3699], ["O", 0.0004, 0.129, 0.3641], ["O", 0.8041, 0.5616, 0.8559], ["O", 0.7169, 0.4849, 0.1538], ["O", 0.0794, 0.3834, 0.0549], ["B", 0.3844, 0.9439, 0.4719], ["O", 0.9334, 0.8384, 0.9402], ["B", 0.644, 0.9355, 0.6883], ["B", 0.2898, 0.2348, 0.9209], ["B", 0.6586, 0.7261, 0.7046], ["B", 0.8583, 0.9127, 0.447], ["B", 0.6556, 0.2412, 0.9969], ["B", 0.1892, 0.9167, 0.12], ["B", 0.7097, 0.4206, 0.0679], ["O", 0.0699, 0.8577, 0.8089], ["O", 0.7248, 0.3079, 0.4368], ["O", 0.9221, 0.6619, 0.0377], ["B", 0.1155, 0.7992, 0.2616], ["O", 0.1252, 0.8763, 0.046], ["O", 0.3849, 0.7238, 0.7976], ["O", 0.7361, 0.1179, 0.3987], ["O", 0.4405, 0.6421, 0.1028], ["O", 0.4258, 0.8438, 0.4512], ["B", 0.5872, 0.1947, 0.6289], ["O", 0.3816, 0.295, 0.9402], ["O", 0.5508, 0.2591, 0.991], ["O", 0.0842, 0.7011, 0.2089], ["O", 0.9633, 0.3047, 0.9291], ["B", 0.9777, 0.7663, 0.3793], ["B", 0.7342, 0.4734, 0.2557], ["Ga", 0.8453, 0.9546, 0.2163], ["O", 0.7028, 0.7455, 0.9364], ["O", 0.262, 0.006, 0.1094], ["O", 0.6209, 0.1685, 0.5315], ["O", 0.7962, 0.9386, 0.3639], ["B", 0.9395, 0.1953, 0.4231], ["O", 0.8554, 0.977, 0.5326], ["O", 0.6144, 0.8935, 0.0212], ["B", 0.9957, 0.1356, 0.2575], ["O", 0.9105, 0.091, 0.2091], ["B", 0.7062, 0.0079, 0.3815], ["O", 0.7726, 0.0121, 0.0162], ["O", 0.4839, 0.79, 0.2245], ["B", 0.227, 0.057, 0.8194], ["O", 0.0596, 0.4005, 0.6118], ["O", 0.6931, 0.4769, 0.98], ["O", 0.2167, 0.2954, 0.1311], ["B", 0.4926, 0.6769, 0.1879], ["O", 0.7149, 0.306, 0.0644], ["B", 0.6193, 0.8081, 0.9499], ["O", 0.9199, 0.1718, 0.5239], ["O", 0.7963, 0.3929, 0.2862], ["B", 0.8848, 0.079, 0.576], ["O", 0.6982, 0.0354, 0.7106], ["O", 0.331, 0.674, 0.9649], ["B", 0.1649, 0.2565, 0.2172], ["O", 0.186, 0.8745, 0.2186], ["O", 0.6978, 0.1627, 0.9347], ["O", 0.4138, 0.9668, 0.2059], ["O", 0.5571, 0.6945, 0.7364], ["O", 0.692, 0.8394, 0.7058], ["O", 0.1968, 0.2955, 0.3091], ["O", 0.1964, 0.2793, 0.9519], ["O", 0.2421, 0.946, 0.8365], ["O", 0.9302, 0.8456, 0.185], ["B", 0.4251, 0.863, 0.1669], ["B", 0.9877, 0.3827, 0.0032], ["O", 0.9503, 0.6626, 0.3373], ["B", 0.9769, 0.8133, 0.8445], ["B", 0.1648, 0.3175, 0.045], ["O", 0.2097, 0.751, 0.856], ["B", 0.1117, 0.1795, 0.7223], ["O", 0.9776, 0.4069, 0.7794], ["O", 0.3183, 0.9854, 0.4029], ["O", 0.5469, 0.933, 0.6446], ["B", 0.9958, 0.6386, 0.2452], ["O", 0.9104, 0.8183, 0.4435], ["O", 0.8783, 0.0895, 0.6793], ["Ga", 0.5377, 0.83, 0.3693], ["O", 0.9104, 0.7339, 0.7966], ["B", 0.2881, 0.0844, 0.3687], ["O", 0.2968, 0.1026, 0.2652]]}, "run_times": ["r²SCAN and HSE06 on the channel's crystal in our DFT code (4 atoms): 11 s on 16 vCPUs (Intel Xeon).", "melt, quench and vibrations of the glass with PET-MAD, 6 runs (130 atoms): 2,469 to 3,295 s each on 4 vCPUs (AMD EPYC).", "r²SCAN relaxation of the glass in our DFT code, 6 runs (130 atoms): 175 to 1,091 s each on 16 vCPUs (AMD EPYC, Intel Xeon).", "levels of the glass in our DFT code, once with HSE06 and twice with dielectric-dependent PBE0, 6 runs (130 atoms): 273 to 951 s each on 16 vCPUs (AMD EPYC, Intel Xeon).", "melt and quench of the insulator on the channel with PET-MAD, 10 runs (312 atoms): 1,441 to 2,166 s each on 16 vCPUs (AMD EPYC).", "r²SCAN relaxation of the stack in our DFT code, 10 runs (402 atoms): 450 to 1,571 s each on 16 vCPUs (AMD EPYC, Intel Xeon)."]}